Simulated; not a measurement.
{"formula": "Sc3ZrP3", "space_group": "P2_13", "property": "optical response and colour of a metal", "method": {"name": "r²SCAN", "program": "dft", "known_error": "In our tests on 21 metals, its reflectance near 633 nm missed the measured one by 4 percentage points in the median, but by 19 to 28 in copper, TiN and AuAl₂, and in an earlier test by 38 in VN."}, "notes": ["The spectrum is that of independent particles, without local fields or spin–orbit coupling. The free electrons' damping isn't calculated, but taken as 0.1 eV. The transitions between bands are smeared by 0.1 eV, and their lifetimes, which would smooth peaks and dips, are left out.", "A reflectance is a flat surface's at normal incidence, and the colour is that of its mirror reflection in daylight. They and ε are means over polarisations. The film is free-standing and has that mean ε, and the sunlight is AM1.5G. The sphere is far smaller than the wavelength, and a value for a range is a mean over photon energy. The dip is the lowest clear local minimum from 390 to 750 nm, and its place is only rough.", "The lowest plasmon is taken as the first energy at which ε₁ rises through zero with an ε₂ under 2, or under 5 if that zero is sharp. The strongest peak of energy loss can lie far higher. Over 8 eV ε₁ often grazes zero, so the plasmon can be many eV wide, and another zero could have counted. Its energy hasn't been tested against measurement."], "values": {"unscreened_plasma_energy_of_free_electrons_eV": 1.72, "lowest_plasmon_eV": 17.89, "interband_onset_eV": null, "reflectance_percent": {"450 nm": 35, "550 nm": 40, "633 nm": 48, "650 nm": 49}, "permittivity_at_633_nm": {"ε1": -1.1, "ε2": 13}, "dip_in_reflectance": {"wavelength_nm": 490, "reflectance_percent": 33}, "interband_ε2": {"0.5 eV": 88, "0.75 eV": 40, "1 eV": 23, "1.25 eV": 23, "1.5 eV": 20, "2 eV": 12, "3 eV": 10, "5 eV": 9.8}, "plasmonic_quality_−ε1/ε2_at_633_nm": 0.09, "colour_CIELAB": {"L*": 70, "a*": 6, "b*": 7, "C*": 10}, "sunlight_absorbed_by_an_opaque_piece_percent": 49, "daylight_through_a_10_nm_film_percent": 41, "absorption_of_a_small_sphere_in_water_um2_per_um3": {"400 to 700 nm": 18, "700 to 1350 nm": 7.0}, "mean_interband_ε2_from_800_to_2500_nm": 34}, "structure": {"cell": {"a": 7.929}, "sites": [["Sc", "4a", 0.0653, 0.0653, 0.0653], ["Sc", "4a", 0.5669, 0.5669, 0.5669], ["Sc", "4a", 0.8147, 0.8147, 0.8147], ["Zr", "4a", 0.3194, 0.3194, 0.3194], ["P", "12b", 0.0007, 0.2494, 0.3765]], "relaxed_in": "r²SCAN", "starting_structure": "a calculated one from the Alexandria database"}, "ground_state": {"method": "r²SCAN", "program": "dft", "energy_above_hull_meV_per_atom": 57, "magnetic_order": "none"}, "notes_on_the_results": {"notes": ["The mean ε₁ first rises through zero at 2.15 eV, but with an ε₂ of 11 that is too damped to count as a plasmon. The lowest zero that is sharp, or has little loss, is the plasmon at 17.89 eV.", "Up to 8 eV, the mean ε₂ of the transitions between bands has a local peak of 12 at 3.2 eV. It is already over 1 at 0.3 eV, the lowest energy that is looked at, so no onset is given. A clear window, in which it stays under 1 just above the plasmon, is looked for only where the plasmon lies under 5 eV.", "Between 0.5 and 5 eV, a small sphere of it in water absorbs with its most prominent peak at 2.34 eV, where its cross-section for each volume is 21 μm² per μm³ and ε is 1.4 + 8.9i. By 5 eV that cross-section has risen further, to 48. The sphere's plasmon needs ε₁ near −3.5 and a small ε₂."]}, "run_times": {"this_property": ["r²SCAN single point with independent-particle optics (28 atoms, 128 k-points, 349 bands, k·p interpolation between the k-points): 55 s on 16 vCPUs (Intel Xeon)."]}}